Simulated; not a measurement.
{"material": "amorphous SiO₂/largely crystalline HfO₂ with an oxide layer of 75% Mo and 25% La", "family": "dipole layers between amorphous silica and largely crystalline hafnia", "design": {"dopant": "Mo", "codopant": "La", "share": 25}, "added_cations_1e14_per_cm2": {"La": 1.81, "Mo": 5.44}, "method": "Learned potentials made this structure. NEP89 quenched the two films, and PET-MAD relaxed them, and then, with every mass set to 25 u, melted the middle of the stack at 5000 K, held it at 3200 K for 4.5 ps, cooled it to 1400 K in 9 ps and then to 100 K, and relaxed it. r²SCAN at 500 eV (PAW, Γ point, dipole correction) then relaxed it for up to 12 steps, towards 0.12 eV/Å. Atoms tagged 0 stayed where the potentials put them, and those tagged 2 moved as one body. The undoped stacks' and crystalline oxides' values were calculated beforehand in the DFT code, with the same PAW files. A threshold shift is the vacuum step of a blank, which is the same stack with a layer of HfO₂, less this stack's.", "check_against_measurements": "This method missed its check: for six elements, differences between mean shifts were 0.32 V off, where 0.25 was allowed and predicting no change gives 0.44. That supports a large change's direction, and not its size. The other quantities are unchecked. No measured shift was compared for Mo.", "limits": "There is no silicon channel, gate metal or fixed charge, and the layer was put at the interface by hand. The potentials have no explicit long-range electrostatics. PET-MAD's energies favour large dipoles more than r²SCAN's do, so it probably exaggerates differences between layers. The slab's free faces can set its gap. The melt's height is fixed by an assumed volume for each oxide, which the added thickness mostly repeats.", "note": "This is one small glass. Its step scatters from glass to glass by 0.6 to 1.2 V, depending on the layer, so only the mean of many is a prediction. A state's shares are as the DFT code divides it among the atoms, and another division would give other shares.", "zero_of_the_shifts": "The blank only adds HfO₂ to HfO₂, which should shift nothing, yet its vacuum step lies 0.26 ± 0.05 V from that of the stack with no layer, for an unknown cause. So the zero of these shifts is unsure by about that much, and those from the blank were mostly more negative than the measured ones.", "threshold_shift_of_all_cells_V": {"mean": -0.326, "standard_error": 0.084, "cells": 125, "mean_from_the_stack_with_no_layer": -0.053}, "r2SCAN": {"vacuum_step_hafnia_less_silica_eV": -0.685, "slab_gap_eV": 1.772, "highest_filled_state_shares": {"O": 0.95, "Si": 0.0, "Hf": 0.05, "La": 0.0, "Mo": 0.0}, "lowest_empty_state_shares": {"O": 0.38, "Si": 0.01, "Hf": 0.0, "La": 0.01, "Mo": 0.59}, "threshold_shift_V": -1.259, "largest_force_left_eV_per_angstrom": 0.112, "dopants": {"La": {"effective_coordination_number": 6.52, "oxygen_bond_angstrom": 2.492, "share_of_its_oxygens_on_Si": 0.54, "share_of_its_oxygens_on_Hf": 0.0}, "Mo": {"effective_coordination_number": 4.05, "oxygen_bond_angstrom": 1.801, "share_of_its_oxygens_on_Si": 0.19, "share_of_its_oxygens_on_Hf": 0.46}}, "Si_O_Si_bridges": 44, "oxygens_on_one_Si": 8, "O_O_bonds": 0}, "structure_from_the_learned_potentials": {"cell_angstrom": [10.5, 10.5, 31.0], "elements": "O O O O O Si Si O Si Si Si Si O O O O O O Si O O O Si O Si Si O Si Si O O O O O O Si O O O O Si O O O O Si Si Si O O O Si Si Si O O O O O O O Si O O O Si O O Si Si O O Hf Hf O Hf Hf O Hf O O O O O Hf O O O O Hf O O Hf Hf Hf Hf Hf O Hf O O Hf Hf O O O O O O O O Hf O O Hf O Hf O O O O O Hf O O Hf O O O O O Hf O O O O Hf O Hf O O O Hf O O O O La O O Mo O O O O O Mo Mo Mo O Mo La O O O O O O O Mo O O O", "tags": "11100010101011010011110001001100010111001110101101010011110111000111000021212112221112111112212111112221211122222222222121111112212221112112122211111111111111111111111111111", "positions_angstrom": [[7.465, 0.424, 10.198], [9.723, 6.546, 11.029], [10.429, 7.761, 15.959], [3.056, 2.138, 5.506], [9.836, 2.84, 7.799], [6.588, 8.017, 8.755], [9.477, 6.563, 12.652], [6.633, 6.939, 7.551], [2.693, 8.217, 9.492], [5.746, 5.693, 7.063], [5.429, 2.847, 11.624], [9.728, 3.36, 6.244], [9.715, 9.746, 10.556], [0.877, 9.767, 14.391], [7.892, 8.933, 8.601], [1.488, 10.109, 11.752], [4.562, 0.267, 6.673], [6.863, 2.815, 7.739], [5.103, 8.24, 11.213], [0.173, 5.666, 13.296], [6.348, 1.634, 12.215], [6.251, 7.532, 10.286], [1.737, 2.535, 6.34], [1.404, 1.349, 7.416], [3.181, 6.99, 6.919], [0.607, 6.38, 10.166], [0.522, 5.616, 8.748], [4.098, 9.515, 7.54], [10.133, 8.818, 14.734], [3.162, 9.025, 13.543], [2.936, 9.624, 8.691], [5.341, 8.984, 8.429], [10.031, 4.957, 6.369], [9.984, 1.213, 12.376], [1.696, 6.51, 6.518], [0.176, 0.425, 11.176], [3.565, 8.042, 10.831], [1.644, 5.574, 11.138], [3.284, 7.019, 8.553], [5.412, 4.876, 8.425], [2.0, 10.134, 13.289], [0.554, 1.458, 9.94], [5.979, 4.204, 12.353], [1.871, 3.975, 7.108], [4.145, 2.946, 14.292], [6.883, 3.196, 6.144], [1.654, 5.335, 12.745], [3.026, 2.602, 13.195], [3.531, 8.483, 6.417], [1.955, 3.8, 13.125], [0.426, 2.668, 5.384], [3.79, 7.546, 13.719], [5.512, 3.273, 8.539], [0.095, 1.511, 8.371], [8.849, 9.705, 15.099], [7.438, 9.899, 12.773], [1.164, 7.875, 9.842], [7.481, 6.664, 19.934], [6.562, 4.777, 6.014], [5.316, 9.839, 11.274], [0.418, 0.788, 20.512], [8.633, 10.103, 9.41], [9.449, 0.382, 8.273], [4.343, 6.039, 6.339], [8.344, 2.953, 5.536], [6.678, 0.151, 11.585], [5.662, 2.863, 10.056], [5.142, 7.578, 12.723], [0.892, 5.282, 7.209], [4.426, 1.811, 6.297], [4.299, 2.592, 7.72], [5.72, 2.302, 5.449], [7.422, 1.777, 25.186], [0.442, 2.596, 21.531], [2.17, 0.634, 25.606], [8.975, 0.18, 20.261], [3.922, 1.784, 25.186], [5.607, 9.415, 22.01], [5.75, 5.54, 20.144], [2.167, 5.887, 25.614], [0.419, 3.037, 23.607], [9.17, 8.327, 25.555], [5.672, 6.942, 21.654], [7.219, 1.435, 19.62], [4.075, 2.817, 21.464], [5.674, 0.633, 25.609], [5.82, 2.175, 17.289], [3.9, 9.461, 20.046], [2.299, 4.095, 21.814], [7.384, 2.942, 21.458], [8.381, 2.096, 16.314], [0.417, 5.562, 23.799], [3.917, 7.037, 25.183], [0.544, 8.001, 21.448], [9.17, 9.695, 24.077], [3.574, 2.735, 18.224], [7.47, 7.982, 21.485], [5.681, 4.249, 21.939], [9.186, 5.42, 20.281], [7.446, 4.194, 19.92], [9.167, 5.885, 25.616], [0.419, 1.78, 25.186], [5.671, 9.698, 24.081], [1.281, 9.145, 19.719], [5.669, 5.889, 25.613], [2.172, 9.427, 21.984], [2.115, 1.046, 18.56], [4.511, 3.855, 19.74], [7.422, 0.312, 23.788], [5.669, 3.075, 25.561], [9.17, 3.072, 25.569], [2.169, 9.701, 24.077], [2.166, 8.328, 25.549], [0.419, 8.288, 23.596], [7.42, 7.034, 25.186], [0.419, 0.315, 23.791], [9.169, 4.444, 24.094], [7.429, 3.035, 23.607], [5.666, 8.33, 25.555], [9.299, 0.674, 18.311], [3.92, 8.289, 23.597], [5.746, 1.632, 21.775], [2.063, 5.298, 20.141], [7.696, 7.545, 16.609], [4.29, 4.125, 16.608], [5.626, 0.118, 20.429], [2.238, 4.039, 18.566], [7.424, 8.284, 23.599], [3.918, 5.561, 23.8], [5.592, 0.43, 14.953], [3.923, 0.315, 23.793], [5.67, 4.449, 24.091], [2.171, 3.075, 25.561], [3.05, 6.438, 17.156], [8.988, 1.701, 21.577], [9.025, 4.216, 22.004], [0.418, 7.036, 25.183], [2.135, 6.847, 21.836], [3.834, 7.938, 21.505], [9.168, 0.628, 25.607], [9.26, 9.391, 21.833], [7.421, 5.561, 23.8], [2.167, 4.448, 24.09], [3.921, 3.037, 23.604], [6.431, 5.579, 15.131], [2.363, 1.602, 21.449], [9.676, 8.017, 13.376], [6.992, 8.231, 14.443], [9.318, 5.76, 18.053], [9.38, 8.532, 18.682], [2.218, 0.135, 20.06], [2.432, 1.161, 13.578], [0.216, 3.945, 20.154], [8.682, 3.85, 13.772], [7.009, 10.245, 17.128], [4.549, 7.33, 15.142], [5.007, 1.901, 15.634], [4.545, 5.898, 16.608], [7.065, 4.479, 13.882], [7.944, 6.229, 13.071], [7.706, 1.201, 17.658], [8.483, 1.313, 14.009], [2.764, 6.34, 13.413], [3.85, 2.571, 11.796], [3.465, 1.537, 16.414], [6.546, 2.958, 14.716], [7.278, 9.458, 20.088], [5.595, 6.117, 17.984], [4.163, 1.429, 19.769], [9.242, 7.387, 17.407], [9.244, 6.899, 21.711], [3.816, 6.406, 20.035], [0.494, 6.518, 19.941]]}, "structure_after_r2SCAN": {"cell_angstrom": [10.5, 10.5, 31.0], "elements": "O O O O O Si Si O Si Si Si Si O O O O O O Si O O O Si O Si Si O Si Si O O O O O O Si O O O O Si O O O O Si Si Si O O O Si Si Si O O O O O O O Si O O O Si O O Si Si O O Hf Hf O Hf Hf O Hf O O O O O Hf O O O O Hf O O Hf Hf Hf Hf Hf O Hf O O Hf Hf O O O O O O O O Hf O O Hf O Hf O O O O O Hf O O Hf O O O O O Hf O O O O Hf O Hf O O O Hf O O O O La O O Mo O O O O O Mo Mo Mo O Mo La O O O O O O O Mo O O O", "tags": "11100010101011010011110001001100010111001110101101010011110111000111000021212112221112111112212111112221211122222222222121111112212221112112122211111111111111111111111111111", "positions_angstrom": [[7.497, 0.432, 10.216], [9.802, 6.583, 11.066], [10.619, 7.947, 15.963], [3.056, 2.138, 5.506], [9.836, 2.84, 7.799], [6.588, 8.017, 8.755], [9.646, 6.712, 12.694], [6.633, 6.939, 7.551], [2.727, 8.222, 9.505], [5.746, 5.693, 7.063], [5.551, 2.957, 11.62], [9.728, 3.36, 6.244], [9.748, 9.759, 10.555], [0.982, 10.012, 14.442], [7.892, 8.933, 8.601], [1.519, 10.182, 11.78], [4.562, 0.267, 6.673], [6.863, 2.815, 7.739], [5.148, 8.286, 11.239], [0.308, 5.774, 13.338], [6.406, 1.7, 12.224], [6.271, 7.556, 10.296], [1.737, 2.535, 6.34], [1.404, 1.349, 7.416], [3.181, 6.99, 6.919], [0.659, 6.376, 10.175], [0.522, 5.616, 8.748], [4.098, 9.515, 7.54], [10.283, 8.981, 14.73], [3.176, 9.039, 13.552], [2.936, 9.624, 8.691], [5.341, 8.984, 8.429], [10.031, 4.957, 6.369], [9.981, 1.261, 12.354], [1.696, 6.51, 6.518], [0.193, 0.453, 11.182], [3.617, 8.07, 10.832], [1.713, 5.576, 11.141], [3.284, 7.019, 8.553], [5.412, 4.876, 8.425], [2.098, 10.231, 13.293], [0.566, 1.469, 9.93], [6.179, 4.304, 12.307], [1.871, 3.975, 7.108], [4.293, 3.079, 14.288], [6.883, 3.196, 6.144], [1.761, 5.374, 12.76], [3.172, 2.708, 13.209], [3.531, 8.483, 6.417], [2.02, 3.835, 13.167], [0.426, 2.668, 5.384], [3.871, 7.594, 13.756], [5.512, 3.273, 8.539], [0.095, 1.511, 8.371], [8.947, 9.796, 15.075], [7.474, 9.957, 12.811], [1.205, 7.875, 9.858], [7.83, 6.752, 19.958], [6.562, 4.777, 6.014], [5.355, 9.888, 11.292], [0.762, 0.913, 20.49], [8.647, 10.098, 9.419], [9.449, 0.382, 8.273], [4.343, 6.039, 6.339], [8.344, 2.953, 5.536], [6.718, 0.199, 11.617], [5.743, 2.88, 10.047], [5.216, 7.652, 12.758], [0.892, 5.282, 7.209], [4.426, 1.811, 6.297], [4.299, 2.592, 7.72], [5.72, 2.302, 5.449], [7.792, 1.818, 25.236], [0.766, 2.679, 21.568], [2.539, 0.674, 25.655], [9.35, 0.244, 20.264], [4.291, 1.824, 25.235], [5.964, 9.46, 22.054], [6.101, 5.605, 20.182], [2.536, 5.928, 25.663], [0.789, 3.078, 23.656], [9.539, 8.367, 25.604], [6.039, 6.993, 21.7], [7.521, 1.544, 19.647], [4.422, 2.883, 21.512], [6.044, 0.674, 25.658], [5.999, 2.294, 17.298], [4.249, 9.524, 20.104], [2.65, 4.145, 21.858], [7.734, 3.008, 21.51], [8.526, 2.223, 16.32], [0.786, 5.603, 23.848], [4.287, 7.078, 25.233], [0.891, 8.067, 21.505], [9.54, 9.735, 24.126], [3.903, 2.781, 18.284], [7.821, 8.048, 21.53], [6.038, 4.307, 21.98], [9.538, 5.498, 20.324], [7.824, 4.266, 19.967], [9.537, 5.926, 25.666], [0.788, 1.82, 25.236], [6.04, 9.739, 24.13], [1.607, 9.221, 19.795], [6.039, 5.93, 25.662], [2.535, 9.47, 22.037], [2.503, 1.051, 18.58], [4.91, 3.892, 19.773], [7.792, 0.352, 23.838], [6.038, 3.116, 25.61], [9.54, 3.112, 25.618], [2.538, 9.741, 24.126], [2.536, 8.369, 25.599], [0.788, 8.329, 23.646], [7.79, 7.075, 25.235], [0.788, 0.356, 23.84], [9.539, 4.485, 24.143], [7.798, 3.075, 23.657], [6.035, 8.37, 25.605], [9.575, 0.8, 18.29], [4.29, 8.33, 23.647], [6.096, 1.69, 21.832], [2.4, 5.389, 20.211], [7.917, 7.675, 16.684], [4.489, 4.247, 16.629], [5.968, 0.186, 20.492], [2.608, 4.094, 18.66], [7.794, 8.324, 23.648], [4.288, 5.602, 23.85], [5.785, 0.57, 14.981], [4.292, 0.356, 23.842], [6.039, 4.49, 24.14], [2.541, 3.115, 25.61], [3.294, 6.531, 17.389], [9.319, 1.742, 21.594], [9.414, 4.248, 22.041], [0.787, 7.077, 25.232], [2.488, 6.897, 21.874], [4.192, 7.992, 21.561], [9.538, 0.669, 25.656], [9.651, 9.452, 21.841], [7.791, 5.602, 23.849], [2.536, 4.488, 24.139], [4.291, 3.078, 23.653], [6.555, 5.75, 15.107], [2.704, 1.641, 21.502], [9.964, 8.176, 13.337], [7.06, 8.342, 14.562], [9.658, 5.917, 18.063], [9.684, 8.675, 18.725], [2.573, 0.201, 20.111], [2.68, 1.213, 13.516], [0.571, 4.034, 20.187], [8.815, 3.984, 13.743], [7.216, 10.373, 17.241], [4.601, 7.428, 15.2], [5.182, 2.048, 15.651], [4.736, 6.009, 16.695], [7.215, 4.641, 13.859], [8.117, 6.422, 13.166], [7.96, 1.324, 17.718], [8.531, 1.43, 14.033], [2.917, 6.342, 13.402], [3.962, 2.783, 11.794], [3.639, 1.698, 16.406], [6.68, 3.144, 14.727], [7.636, 9.555, 20.163], [5.881, 6.173, 18.003], [4.49, 1.489, 19.842], [9.491, 7.54, 17.443], [9.583, 6.946, 21.771], [4.178, 6.459, 20.1], [0.834, 6.607, 19.989]]}, "run_times": ["melt and quench of 2 cells with the learned potential PET-MAD, 64 runs (173 atoms): 2,351 to 5,609 s each on 4 vCPUs (AMD EPYC, Intel Xeon).", "r²SCAN relaxation, 127 runs (173 atoms): 161 to 933 s each on 16 vCPUs (AMD EPYC, Intel Xeon).", "HSE06 single point, 4 runs (173 atoms): 524 to 1,061 s each on 16 vCPUs (AMD EPYC, Intel Xeon)."]}